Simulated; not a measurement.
{"formula": "Mg2InSn2", "space_group": "Cmmm", "property": "electric field gradients and quadrupole couplings", "method": {"name": "r²SCAN", "program": "dft", "known_error": "In our tests on 74 crystals, 83 quadrupole couplings of various elements lay typically 10% from the measured ones, and within 25% four times in five, though small ones can be far off."}, "notes": ["The gradients are for atoms at rest. Vzz is the tensor's principal value of largest size. A coupling is the size of eQVzz/h, for the isotope's tabulated quadrupole moment Q (Stone, IAEA, INDC(NDS)-0833, 2021).", "Spin–orbit coupling is left out, which can move the gradients at and beside In and Sn. In our tests it moved some heavy elements' by next to nothing, and Bi's in Bi₂Se₃ by over half.", "The remaining notes are on the crystal's structure and ground state.", "r²SCAN puts grey tin, the reference for Sn, about 0.1 eV per atom too far below white tin, the metal (against the real difference in Mehl et al., arXiv:2010.07168). So a metal's formation energy can be about 0.1 eV too high for each Sn atom, as our fit to measured intermetallics also finds, with a wide scatter. That changes its energy above the hull only where elemental Sn is a competing phase."], "caution": "Some of these results are doubtful; see the notes after them.", "values": {"sites": {"Mg": {"Vzz_1e21_V_per_m2": -0.21, "asymmetry": 0.86, "isotope": "25Mg", "quadrupole_coupling_size_MHz": 1.02, "highest_NQR_line_MHz": 0.275}, "In": {"Vzz_1e21_V_per_m2": 5.76, "asymmetry": 0.58, "Vzz_axis": "along a", "isotope": "115In", "quadrupole_coupling_size_MHz": 107, "highest_NQR_line_MHz": 17.4}, "Sn": {"Vzz_1e21_V_per_m2": -7.37, "asymmetry": 0.7}}}, "structure": {"cell": {"a": 4.453, "b": 13.355, "c": 4.315}, "sites": [["Mg", "4i", 0, 0.3382, 0], ["In", "2c", 0.5, 0, 0.5], ["Sn", "4j", 0, 0.1617, 0.5]], "relaxed_in": "r²SCAN", "starting_structure": "a calculated one from the Alexandria database"}, "ground_state": {"method": "r²SCAN", "program": "dft", "energy_above_hull_meV_per_atom": 121, "magnetic_order": "none"}, "notes_on_the_results": {"notes": ["By Löwdin's projections, In's p orbital along the axis of Vzz holds 0.64 electrons, and the two across it 0.88 each on average. These counts move charge from anions to cations, so they compare only between sites with like neighbours, and to about 0.03 electron. In our tests such counts followed large changes of a gradient, but not always those of about 10%.", "At Mg and Sn, a coarser mesh of k-points may change the gradient by up to a quarter, or by 0.04 × 10²¹ V/m² where it is small.", "Where the asymmetry is near 1, Vzz's sign and axis say little.", "The remaining notes are on the crystal's structure and ground state.", "Another structure of this formula, one from Alexandria in space group P4/mbm, lies 33 meV per atom below the crystal."]}, "run_times": {"this_property": ["r²SCAN single point with electric field gradients (5 atoms, 3,024 k-points): 17 s on 16 vCPUs (Intel Xeon).", "r²SCAN single point with electric field gradients (5 atoms, 1,536 k-points): 26 s on 4 vCPUs (Intel Xeon).", "r²SCAN single point (5 atoms, 672 k-points): 22 s on 4 vCPUs (Intel Xeon).", "Together these used 7.7 vCPU-minutes."]}}